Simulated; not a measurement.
{"formula": "Ca4GeSb", "space_group": "C2/c", "property": "electric field gradients and quadrupole couplings", "method": {"name": "r²SCAN", "program": "dft", "known_error": "These runs use the DFT code's usual PAW data, as the ground state did."}, "notes": ["The gradients are for atoms at rest. Vzz is the tensor's principal value of largest size. A coupling is the size of eQVzz/h, for the isotope's tabulated quadrupole moment Q (Stone, IAEA, INDC(NDS)-0833, 2021). A site's number counts its element's sites in the structure's order.", "Spin–orbit coupling is left out, which can move the gradients at and beside Sb. In our tests it moved some heavy elements' by next to nothing, and Bi's in Bi₂Se₃ by over half.", "The gradients are those of the magnetic state, whose order, uneven filling of the orbitals or slight distortion can give a site a gradient or an asymmetry that the structure's symmetry forbids. Where it makes a site's atoms differ, the largest is given. An NQR line leaves out the hyperfine field of that order, which would split it."], "caution": "Some of these results are doubtful; see the notes after them.", "values": {"sites": {"Ca1": {"Vzz_1e21_V_per_m2": 1.53, "asymmetry": 0.77, "isotope": "43Ca", "quadrupole_coupling_size_MHz": 1.51, "highest_NQR_line_MHz": 0.303}, "Ca2": {"Vzz_1e21_V_per_m2": -2.64, "asymmetry": 0.62, "isotope": "43Ca", "quadrupole_coupling_size_MHz": 2.6, "highest_NQR_line_MHz": 0.535}, "Ge": {"Vzz_1e21_V_per_m2": 13.1, "asymmetry": 0.26, "isotope": "73Ge", "quadrupole_coupling_size_MHz": 62.0, "highest_NQR_line_MHz": 10.3}, "Sb": {"Vzz_1e21_V_per_m2": 7.06, "asymmetry": 0.71, "Vzz_axis": "at 57° to its shortest bond (to Ca)", "isotope": "121Sb", "quadrupole_coupling_size_MHz": 92.6, "highest_NQR_line_MHz": 25.7}}}, "structure": {"cell": {"a": 9.576, "b": 13.727, "c": 6.807, "beta": 122.3}, "sites": [["Ca", "8f", 0.1171, 0.1757, 0.0963], ["Ca", "8f", 0.2068, 0.4373, 0.2829], ["Ge", "4e", 0, 0.9988, 0.25], ["Sb", "4e", 0, 0.6355, 0.25]], "relaxed_in": "r²SCAN", "starting_structure": "a calculated one from the Alexandria database"}, "ground_state": {"method": "r²SCAN", "program": "dft", "energy_above_hull_meV_per_atom": 102, "magnetic_order": "ferromagnetic"}, "notes_on_the_results": {"notes": ["At Ca1, Ca2 and Ge, a coarser mesh of k-points may change the gradient by up to a quarter, or by 0.04 × 10²¹ V/m² where it is small.", "The remaining notes are on the crystal's structure and ground state.", "DFT often gives a metal weak moments that the real one lacks, so this one's may not be real."]}, "run_times": {"this_property": ["r²SCAN single point with electric field gradients (12 atoms, 504 k-points, spin-polarised): 4.5 min on 16 vCPUs (Intel Xeon).", "r²SCAN single point with electric field gradients on a coarser k-mesh as a check (12 atoms, 240 k-points, spin-polarised): 1.7 min on 16 vCPUs (Intel Xeon).", "Together these used 99 vCPU-minutes."]}}